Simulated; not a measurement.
{"material": "amorphous SiO₂/largely crystalline HfO₂ with an oxide layer of 50% Al and 50% Lu", "family": "dipole layers between amorphous silica and largely crystalline hafnia", "design": {"dopant": "Al", "codopant": "Lu", "share": 50}, "added_cations_1e14_per_cm2": {"Al": 3.63, "Lu": 3.63}, "method": "Learned potentials made this structure. NEP89 quenched the two films, and PET-MAD relaxed them, and then, with every mass set to 25 u, melted the middle of the stack at 5000 K, held it at 3200 K for 4.5 ps, cooled it to 1400 K in 9 ps and then to 100 K, and relaxed it. r²SCAN at 500 eV (PAW, Γ point, dipole correction) then relaxed it for up to 12 steps, towards 0.12 eV/Å. Atoms tagged 0 stayed where the potentials put them, and those tagged 2 moved as one body. The undoped stacks' and crystalline oxides' values were calculated beforehand in the DFT code, with the same PAW files. A threshold shift is the vacuum step of a blank, which is the same stack with a layer of HfO₂, less this stack's.", "check_against_measurements": "This method missed its check: for six elements, differences between mean shifts were 0.32 V off, where 0.25 was allowed and predicting no change gives 0.44. That supports a large change's direction, and not its size. The other quantities are unchecked. Measured with Al alone, in other stacks: +40 mV for each 10¹⁴/cm² (Suarez-Segovia et al., IEEE Electron Device Letters), and +0.12 V for 0.56 nm of its oxide (Zheng et al., IEEE Transactions on Electron Devices, 2022). No measured shift was compared for Lu.", "limits": "There is no silicon channel, gate metal or fixed charge, and the layer was put at the interface by hand. The potentials have no explicit long-range electrostatics. PET-MAD's energies favour large dipoles more than r²SCAN's do, so it probably exaggerates differences between layers. The slab's free faces can set its gap. The melt's height is fixed by an assumed volume for each oxide, which the added thickness mostly repeats.", "note": "This is one small glass. Its step scatters from glass to glass by 0.6 to 1.2 V, depending on the layer, so only the mean of many is a prediction. A state's shares are as the DFT code divides it among the atoms, and another division would give other shares.", "zero_of_the_shifts": "The blank only adds HfO₂ to HfO₂, which should shift nothing, yet its vacuum step lies 0.26 ± 0.05 V from that of the stack with no layer, for an unknown cause. So the zero of these shifts is unsure by about that much, and those from the blank were mostly more negative than the measured ones. This layer's mean shift is negative from the blank and positive from the stack with no layer, so the calculation doesn't show which way it moves a threshold.", "threshold_shift_of_all_cells_V": {"mean": -0.135, "standard_error": 0.084, "cells": 128, "mean_from_the_stack_with_no_layer": 0.13}, "r2SCAN": {"vacuum_step_hafnia_less_silica_eV": -2.709, "slab_gap_eV": 3.591, "highest_filled_state_shares": {"Si": 0.01, "O": 0.94, "Hf": 0.02, "Lu": 0.03, "Al": 0.01}, "lowest_empty_state_shares": {"Si": 0.0, "O": 0.4, "Hf": 0.6, "Lu": 0.0, "Al": 0.0}, "threshold_shift_V": 2.088, "largest_force_left_eV_per_angstrom": 0.056, "dopants": {"Al": {"effective_coordination_number": 4.33, "oxygen_bond_angstrom": 1.803, "share_of_its_oxygens_on_Si": 0.62, "share_of_its_oxygens_on_Hf": 0.38}, "Lu": {"effective_coordination_number": 4.55, "oxygen_bond_angstrom": 2.165, "share_of_its_oxygens_on_Si": 0.62, "share_of_its_oxygens_on_Hf": 0.25}}, "Si_O_Si_bridges": 40, "oxygens_on_one_Si": 17, "O_O_bonds": 0}, "structure_from_the_learned_potentials": {"cell_angstrom": [10.5, 10.5, 29.0], "elements": "Si O O Si Si O O O O Si O O O Si O Si O Si O O O O Si O Si Si Si Si O O Si O O O Si Si Si Si O O O O Si O O O Si O O O O O O O O Si O O O O O O O O O Si O Si O Si O Si O O O Hf O O Hf O Hf Hf Hf O O Hf Hf O Hf O O O Hf O Hf O O O O O Hf Hf O O Hf O Hf O O O O O O Hf Hf O O Hf O O O O O Hf O Hf O O O Hf O Hf O O O Hf Hf O O Hf O O O O O Lu O O O Al Al Lu O O O Al Al O O O O O Lu Lu", "tags": "01111010111010101101110001110011001101001000010100111111110111100010000121221121212121122221121111212221221111211112212212112222221221121211212111111111111111111111", "positions_angstrom": [[6.169, 8.598, 8.552], [10.091, 8.708, 9.873], [9.52, 3.188, 9.69], [9.922, 9.946, 10.93], [7.494, 4.147, 12.932], [3.147, 6.063, 6.792], [2.445, 4.986, 10.87], [7.966, 6.501, 6.049], [5.367, 7.992, 9.794], [7.932, 8.17, 12.214], [2.236, 9.742, 16.159], [3.481, 0.656, 8.212], [6.832, 2.698, 13.293], [1.668, 5.991, 7.483], [3.904, 9.092, 11.757], [1.436, 3.488, 6.183], [2.354, 4.032, 16.31], [3.497, 10.282, 17.017], [7.749, 8.847, 8.743], [5.29, 2.764, 15.875], [5.246, 1.077, 10.222], [10.462, 5.526, 10.593], [9.06, 3.06, 6.529], [9.16, 4.525, 7.174], [2.323, 1.757, 8.4], [10.056, 4.001, 10.99], [4.824, 5.128, 12.428], [1.463, 6.19, 10.488], [2.502, 4.258, 5.17], [5.231, 5.897, 5.392], [8.806, 7.844, 9.46], [8.922, 4.068, 12.181], [0.892, 1.212, 8.922], [1.892, 6.64, 8.962], [5.004, 7.985, 11.323], [1.342, 9.919, 14.717], [6.396, 6.218, 6.536], [1.076, 4.301, 15.217], [6.425, 4.864, 7.474], [9.197, 1.808, 7.562], [8.379, 7.507, 13.575], [5.918, 7.503, 7.392], [6.14, 3.351, 6.897], [2.119, 2.193, 6.848], [5.834, 2.175, 7.966], [2.837, 2.746, 9.61], [3.899, 4.96, 5.82], [1.633, 7.422, 11.471], [10.445, 3.09, 5.589], [4.702, 3.563, 6.148], [4.54, 5.195, 14.037], [0.87, 10.14, 11.581], [0.87, 3.154, 11.413], [1.587, 3.571, 13.872], [4.428, 6.562, 11.8], [2.517, 3.357, 11.116], [4.167, 3.758, 11.81], [0.216, 8.849, 15.083], [7.493, 2.953, 6.014], [2.788, 1.91, 12.25], [8.121, 7.293, 10.841], [9.25, 0.674, 10.107], [2.436, 9.268, 13.699], [9.209, 6.753, 8.38], [0.376, 6.528, 6.562], [5.028, 0.92, 8.631], [8.737, 9.57, 12.008], [9.854, 1.72, 9.045], [5.696, 10.062, 8.131], [9.309, 6.097, 6.932], [1.32, 4.409, 7.543], [2.086, 2.023, 13.738], [7.366, 10.146, 22.012], [6.401, 4.944, 12.031], [2.113, 2.411, 23.778], [5.617, 3.782, 22.302], [5.932, 6.339, 19.683], [2.049, 1.06, 19.954], [3.868, 6.366, 23.405], [2.128, 8.376, 20.149], [2.116, 3.781, 22.304], [6.1, 9.966, 18.179], [9.116, 9.032, 22.305], [7.22, 3.759, 18.375], [5.619, 5.22, 23.828], [7.207, 2.275, 19.758], [0.265, 7.59, 19.593], [7.365, 7.62, 21.821], [0.368, 6.367, 23.405], [0.364, 7.619, 21.82], [9.116, 7.662, 23.778], [5.699, 8.885, 20.098], [1.205, 7.473, 16.288], [5.618, 10.471, 23.828], [2.138, 4.693, 18.302], [7.622, 10.483, 16.699], [0.335, 3.776, 18.337], [7.406, 8.362, 18.029], [2.114, 7.661, 23.78], [3.187, 1.281, 17.524], [2.116, 9.031, 22.306], [7.368, 6.367, 23.404], [3.861, 7.619, 21.822], [5.381, 1.121, 19.164], [0.367, 1.118, 23.402], [0.366, 10.145, 22.014], [0.427, 2.249, 19.688], [3.962, 9.232, 18.206], [2.167, 3.661, 20.105], [5.655, 7.628, 15.045], [0.363, 2.369, 21.818], [3.904, 3.503, 18.117], [7.395, 4.977, 14.375], [9.067, 3.978, 17.197], [7.62, 7.388, 19.762], [9.116, 10.47, 23.828], [3.86, 2.369, 21.819], [5.472, 4.795, 18.566], [0.368, 4.896, 22.015], [2.117, 10.47, 23.829], [9.061, 3.017, 20.196], [5.614, 2.412, 23.774], [1.161, 6.422, 18.109], [3.984, 7.766, 19.701], [2.119, 5.219, 23.83], [3.867, 1.118, 23.403], [9.114, 2.412, 23.774], [3.867, 4.895, 22.015], [5.614, 7.662, 23.776], [9.117, 3.783, 22.302], [6.264, 8.415, 12.29], [7.367, 1.118, 23.401], [3.866, 10.145, 22.015], [7.69, 0.399, 19.235], [7.783, 2.953, 16.014], [5.616, 9.033, 22.304], [3.68, 2.063, 19.672], [7.362, 2.371, 21.818], [5.493, 3.493, 20.219], [9.099, 10.01, 18.047], [9.118, 5.221, 23.828], [9.2, 8.912, 20.071], [7.368, 4.898, 22.012], [10.155, 1.104, 18.273], [8.672, 5.792, 16.821], [5.118, 1.765, 12.104], [3.211, 1.756, 14.85], [10.3, 3.523, 15.725], [0.95, 0.894, 14.181], [4.548, 6.312, 15.411], [6.441, 4.036, 15.572], [4.652, 9.184, 14.013], [3.117, 7.083, 16.025], [4.973, 10.305, 16.272], [5.654, 0.364, 13.589], [2.113, 8.988, 11.936], [3.602, 2.632, 16.343], [3.653, 5.991, 18.845], [9.233, 6.299, 19.724], [0.039, 8.592, 17.809], [5.661, 5.376, 16.541], [0.793, 5.888, 15.195], [6.693, 1.245, 15.202], [7.657, 6.921, 15.362]]}, "structure_after_r2SCAN": {"cell_angstrom": [10.5, 10.5, 29.0], "elements": "Si O O Si Si O O O O Si O O O Si O Si O Si O O O O Si O Si Si Si Si O O Si O O O Si Si Si Si O O O O Si O O O Si O O O O O O O O Si O O O O O O O O O Si O Si O Si O Si O O O Hf O O Hf O Hf Hf Hf O O Hf Hf O Hf O O O Hf O Hf O O O O O Hf Hf O O Hf O Hf O O O O O O Hf Hf O O Hf O O O O O Hf O Hf O O O Hf O Hf O O O Hf Hf O O Hf O O O O O Lu O O O Al Al Lu O O O Al Al O O O O O Lu Lu", "tags": "01111010111010101101110001110011001101001000010100111111110111100010000121221121212121122221121111212221221111211112212212112222221221121211212111111111111111111111", "positions_angstrom": [[6.169, 8.598, 8.552], [10.128, 8.744, 9.809], [9.58, 3.204, 9.663], [10.004, 9.956, 10.895], [7.605, 4.212, 12.857], [3.147, 6.063, 6.792], [2.536, 4.99, 10.859], [7.966, 6.501, 6.049], [5.422, 7.923, 9.807], [8.031, 8.182, 12.207], [2.404, 9.591, 16.117], [3.481, 0.656, 8.212], [6.777, 2.876, 13.392], [1.668, 5.991, 7.483], [4.003, 9.092, 11.737], [1.436, 3.488, 6.183], [2.498, 3.853, 16.243], [3.665, 10.113, 16.979], [7.749, 8.847, 8.743], [5.41, 2.662, 15.858], [5.263, 1.071, 10.221], [10.534, 5.514, 10.62], [9.06, 3.06, 6.529], [9.16, 4.525, 7.174], [2.323, 1.757, 8.4], [10.149, 3.978, 10.96], [4.963, 5.075, 12.401], [1.528, 6.18, 10.489], [2.502, 4.258, 5.17], [5.231, 5.897, 5.392], [8.834, 7.866, 9.439], [9.018, 3.973, 12.152], [0.892, 1.212, 8.922], [1.892, 6.64, 8.962], [5.089, 7.959, 11.342], [1.464, 9.802, 14.71], [6.396, 6.218, 6.536], [1.231, 4.139, 15.15], [6.425, 4.864, 7.474], [9.197, 1.808, 7.562], [8.477, 7.568, 13.589], [5.918, 7.503, 7.392], [6.14, 3.351, 6.897], [2.119, 2.193, 6.848], [5.834, 2.175, 7.966], [2.883, 2.764, 9.57], [3.899, 4.96, 5.82], [1.716, 7.41, 11.472], [10.445, 3.09, 5.589], [4.702, 3.563, 6.148], [4.858, 5.012, 14.061], [0.964, 10.13, 11.532], [0.961, 3.137, 11.391], [1.764, 3.44, 13.806], [4.519, 6.563, 11.946], [2.592, 3.356, 11.078], [4.233, 3.732, 11.817], [0.339, 8.736, 15.095], [7.493, 2.953, 6.014], [2.878, 1.812, 12.176], [8.216, 7.297, 10.847], [9.272, 0.698, 10.14], [2.542, 9.189, 13.665], [9.209, 6.753, 8.38], [0.376, 6.528, 6.562], [5.028, 0.92, 8.631], [8.85, 9.567, 11.996], [9.854, 1.72, 9.045], [5.696, 10.062, 8.131], [9.309, 6.097, 6.932], [1.32, 4.409, 7.543], [2.21, 1.879, 13.676], [7.56, 9.912, 21.94], [6.514, 4.941, 11.895], [2.306, 2.176, 23.706], [5.81, 3.548, 22.23], [6.147, 6.125, 19.526], [2.223, 0.896, 19.884], [4.062, 6.131, 23.333], [2.328, 8.161, 20.094], [2.31, 3.546, 22.232], [6.278, 9.795, 18.126], [9.309, 8.798, 22.233], [7.447, 3.563, 18.309], [5.813, 4.986, 23.756], [7.397, 2.093, 19.685], [0.453, 7.404, 19.518], [7.558, 7.386, 21.749], [0.562, 6.133, 23.333], [0.557, 7.385, 21.748], [9.31, 7.427, 23.706], [5.898, 8.664, 20.027], [1.336, 7.294, 16.225], [5.812, 10.236, 23.756], [2.292, 4.506, 18.225], [7.785, 10.385, 16.667], [0.476, 3.614, 18.247], [7.602, 8.196, 17.93], [2.307, 7.426, 23.708], [3.337, 1.113, 17.467], [2.309, 8.797, 22.234], [7.562, 6.132, 23.332], [4.055, 7.385, 21.75], [5.565, 0.947, 19.092], [0.56, 0.883, 23.33], [0.56, 9.91, 21.942], [0.594, 2.094, 19.597], [4.143, 9.047, 18.147], [2.34, 3.48, 20.035], [5.773, 7.574, 15.018], [0.556, 2.134, 21.746], [4.058, 3.323, 18.048], [7.577, 5.061, 14.263], [9.182, 3.905, 17.042], [7.806, 7.196, 19.674], [9.31, 10.236, 23.756], [4.053, 2.134, 21.747], [5.664, 4.577, 18.417], [0.562, 4.662, 21.943], [2.311, 10.235, 23.757], [9.249, 2.829, 20.166], [5.807, 2.178, 23.702], [1.353, 6.253, 18.052], [4.174, 7.547, 19.616], [2.313, 4.984, 23.758], [4.06, 0.884, 23.331], [9.307, 2.178, 23.702], [4.06, 4.661, 21.943], [5.808, 7.427, 23.704], [9.31, 3.548, 22.23], [6.363, 8.41, 12.282], [7.561, 0.884, 23.329], [4.059, 9.91, 21.943], [7.867, 0.202, 19.196], [7.866, 3.009, 15.83], [5.809, 8.798, 22.232], [3.853, 1.884, 19.593], [7.555, 2.137, 21.746], [5.693, 3.302, 20.139], [9.274, 9.836, 17.988], [9.311, 4.986, 23.756], [9.375, 8.716, 20.012], [7.561, 4.663, 21.94], [10.336, 0.914, 18.217], [8.975, 5.76, 16.737], [5.162, 1.712, 12.116], [3.369, 1.591, 14.758], [10.461, 3.345, 15.644], [1.063, 0.784, 14.184], [4.724, 6.23, 15.39], [6.43, 3.957, 15.183], [4.798, 9.162, 13.997], [3.25, 6.92, 15.968], [5.135, 10.172, 16.229], [5.852, 0.332, 13.574], [2.207, 8.977, 11.902], [3.737, 2.456, 16.277], [3.842, 5.783, 18.773], [9.418, 6.116, 19.664], [0.226, 8.426, 17.773], [5.85, 5.259, 16.449], [0.966, 5.723, 15.108], [6.862, 1.193, 15.215], [7.81, 6.901, 15.374]]}, "run_times": ["melt and quench of 2 cells with the learned potential PET-MAD, 64 runs (164 atoms): 1,995 to 9,779 s each on 4 vCPUs (AMD EPYC, Intel Xeon).", "r²SCAN relaxation, 128 runs (164 atoms): 112 to 1,323 s each on 16 vCPUs (AMD EPYC, Intel Xeon).", "HSE06 single point, 4 runs (164 atoms): 465 to 847 s each on 16 vCPUs (AMD EPYC, Intel Xeon)."]}